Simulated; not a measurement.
{"step": "Zn(iPr-amd)* → Zn* + iPr-amd*", "abbreviations": {"iPr-amd": "N,N'-diisopropylacetamidinate, C8H17N2"}, "face": "Cu(111)", "about": "Part of a network of reactions for the thermal atomic layer deposition of Cu on itself. The slab was cut from the crystal at rev-vdW-DF2's lattice (a = 3.608 Å), and is 6.2 Å thick, with its lowest 50% of atoms held. In rev-vdW-DF2's tests of this slab with Cl, CO and an adatom, a finer k-mesh than the energies' moved an energy of adsorption by up to 0.02 eV (1.4%), a wider cell (where the site was the same) by 0.03 eV (2.2%), and more held layers by 0.04 eV (3.0%), where the percentages are of those energies' mean size.", "method": "Plane-wave PAW DFT in our DFT code. rev-vdW-DF2 made the structures and vibrations, from starts that learned potentials proposed, and r²SCAN+rVV10, optB88-vdW and RPBE are single points on those structures. optB88-vdW is close kin to rev-vdW-DF2, so their agreement shows little, and RPBE has no dispersion, so it binds large fragments too weakly. A star marks what is adsorbed. Each fragment is alone in its cell on a clean face, where a film that grows is crowded and rough. Energies are electronic, with no zero-point energy unless they say so. The slab is Cu100, with its lowest 50 atoms held, in a cell of 1.41 nm² by 25 Å, with a dipole correction. Its k-mesh is 2×2 shifted for structures and 3×3 shifted for energies, which are extrapolated from a Gaussian smearing of 0.2 eV. Each energy had a search for lower electronic states. rev-vdW-DF2's also tested for a magnet, and the other methods have spin only where it found one. Wavenumbers are with the slab held still, so by the reduced mass the stretch of a bond to one of its atoms is too low, by up to about half where that atom is much the lighter. Reactants and products are each at their lowest found, and apart, from runs that aren't among those timed here. Atoms count as bonded within 1.22 times the sum of their covalent radii plus 0.1 Å, and hollows of different stacking aren't told apart.", "search": "The learned potential PET-MAD began 32 scans, and refined the lowest, which it also tried at 24 other places. Another learned potential climbed from 32 copies of the lowest tops. DFT tried 2 of the lowest paths, and a lower one may exist. Moves between sites and conformers are taken to be faster than the step. One calculator jumped between all these structures, which is the likely cause of any warning on its trajectory's energy.", "known_errors": ["Against 15 barriers of small molecules on Ru, Rh, Ir and NiAl, derived from measurements (three are those of functionals that match molecular beams, one of them RPBE), the mean absolute error was 0.41 eV (46% of the mean size) in rev-vdW-DF2, 0.50 (55%) in r²SCAN+rVV10, 0.35 (39%) in optB88-vdW and 0.16 (18%) in RPBE. On average rev-vdW-DF2 put the 7 from the gas 0.56 eV (77%) too low, the 5 splittings on the surface 0.29 eV (31%) too low and the 3 recombinations 0.28 eV (22%) too high. In rev-vdW-DF2, 29 differences between them of over 0.2 eV (0.87 on average) were 58% off, and 86% had the right sign. So rev-vdW-DF2 missed our pass mark (0.2 eV and 25%, with differences under 50% off and 85% right in sign). RPBE met it. Trends between faces are barely tested. No measured case had a halogen, a precursor or a large ligand, or was on Mo or a silicide.", "In all 26 whole reactions that were checked against tabulated enthalpies (of metal halides, carbonyls and RuO₄), all four methods put the way from the gaseous precursor to the film too far uphill, by a mean 1.6 to 1.9 eV a molecule (47% to 57% of the mean size). Their spread doesn't show this error, and how it's shared among the steps is unknown.", "A random 162 steps were searched again on PET-MAD alone, about three times as hard and from another seed. In rev-vdW-DF2 its top was over 0.1 eV lower (about 14% of a typical barrier) in 24, and that much higher in 11. Only 10 of the lower ones were converged saddles that lead to the products, and those were at most 0.5 eV lower.", "As a test of the program alone, VASP made r²SCAN+rVV10 single points on the same structures for 1099 steps of smaller fragments without spin. Its barriers differed from our DFT code's by a mean 0.004 eV (0.6% of their mean size), and by at most 0.03."], "outcome": "The top is a saddle that was converged on DFT's forces, with a negative curvature along its mode. DFT relaxations from its two sides gave the structures before and after it. Those could stop at 0.05 eV/Å, so either may be a shelf and no true minimum.", "top_above_the_reactants_eV": {"rev-vdW-DF2": 0.49, "r²SCAN+rVV10": 0.51, "optB88-vdW": 0.49, "RPBE": 1.33, "range": "0.84 eV, 119% of their mean size (0.02 eV without RPBE)"}, "reaction_energy_eV": {"rev-vdW-DF2": 0.37, "r²SCAN+rVV10": 0.4, "optB88-vdW": 0.39, "RPBE": 1.13, "range": "0.76 eV, 133% of their mean size (0.03 eV without RPBE)", "signs": "agree"}, "rates": {"about": "By transition-state theory, at kT/h over the highest in free energy of the top and the two sides, with no tunnelling, diffusion or count of equivalent paths. Where two fragments meet, a constant is per site, and is to be multiplied by both coverages. The adsorbate's atoms vibrate harmonically on a rigid slab, with imaginary modes and those under 50 cm⁻¹ raised to that, which understates the entropy of what is loosely bound.", "°C": [200, 300, 400], "forward": {"rev-vdW-DF2_zero_point_change_to_the_top_eV": 0.01, "rev-vdW-DF2_prefactor_over_the_top_at_300_°C_per_s": "8.2e+10", "log10_rate_constant_per_s": {"rev-vdW-DF2": [5.7, 6.6, 7.2], "r²SCAN+rVV10": [5.4, 6.3, 7.0], "optB88-vdW": [5.6, 6.5, 7.1], "RPBE": [-3.3, -0.8, 0.9], "range": [9.0, 7.4, 6.3], "range_without_RPBE": [0.3, 0.3, 0.2]}}, "backward": {"rev-vdW-DF2_zero_point_change_to_the_top_eV": -0.01, "rev-vdW-DF2_prefactor_over_the_top_at_300_°C_per_s": "1.4e+12", "log10_rate_constant_per_s": {"rev-vdW-DF2": [11.0, 11.2, 11.4], "r²SCAN+rVV10": [11.0, 11.2, 11.4], "optB88-vdW": [11.1, 11.3, 11.4], "RPBE": [10.1, 10.5, 10.7], "range": [1.0, 0.8, 0.7], "range_without_RPBE": [0.1, 0.1, 0.0]}}}, "in_rev-vdW-DF2": {"apart": {"Zn(iPr-amd)*": "Zn to 3 Cu", "Zn*": "Zn to 3 Cu", "iPr-amd*": "N to 1 Cu (×2)"}, "along_the_path": {"before": {"eV_against_the_top_on_the_structures_mesh": -0.04, "parting_Zn1–N7_Å": 2.17, "bonded": "Zn to 4 Cu; N to 1 Cu (×2)"}, "top": {"eV_against_the_top_on_the_structures_mesh": 0.0, "parting_Zn1–N7_Å": 2.73, "bonded": "Zn to 3 Cu; N to 1 Cu (×2)"}, "after": {"eV_against_the_top_on_the_structures_mesh": -0.01, "parting_Zn1–N7_Å": 3.28, "bonded": "Zn to 3 Cu; N to 1 Cu (×2)"}}, "at_the_top": {"bonds_to_the_slab_Å": {"Zn1–Cu(s)": [2.44, 2.47, 2.5], "N7–Cu(s)": [2.02], "N18–Cu(s)": [2.0]}, "own_bonds_Å": {"C2–C6": 1.51, "C6–N7": 1.35, "N7–C8": 1.49, "C8–C10": 1.54, "C8–C14": 1.53, "C6–N18": 1.33, "N18–C19": 1.48, "C19–C21": 1.53, "C19–C25": 1.53}, "bader_charge_e": -0.24, "bader_charges_e": {"Zn1": 0.24, "C2": 0.02, "C6": 0.99, "N7": -1.09, "C8": 0.33, "C10": 0.02, "C14": 0.01, "N18": -1.1, "C19": 0.33, "C21": 0.02, "C25": 0.02}, "work_function_eV": {"clean": 5.04, "with_it": 3.96}, "d_band_centre_of_the_bonded_atoms_when_clean_eV": -2.45, "largest_move_of_a_slab_atom_Å": 0.2, "wavenumbers_cm-1": "20 39 51 60 66 78 90 105 133 140 147 154 160 175 193 215 224 238 293 304 320 381 399 418 432 454 569 577 691 755 781 852 886 894 901 921 927 985 1008 1020 1097 1109 1114 1117 1137 1160 1274 1274 1293 1313 1339 1345 1351 1361 1367 1387 1408 1410 1420 1425 1429 1432 1439 1447 1450 1462 1475 2709 2746 2885 2910 2924 2937 2964 2971 2983 2988 2995 3006 3012 3022 3026 3053 3123", "structure_Å": "Zn1 0.00 0.00 1.92; C2 -3.05 -0.30 4.39; H3 -2.05 -0.04 4.76; H4 -3.31 -1.28 4.78; H5 -3.76 0.42 4.79; C6 -3.04 -0.30 2.87; N7 -2.39 -1.29 2.22; C8 -2.01 -2.57 2.88; H9 -1.48 -3.11 2.06; C10 -0.98 -2.52 4.02; H11 -0.17 -1.80 3.79; H12 -1.40 -2.26 4.99; H13 -0.51 -3.51 4.11; C14 -3.21 -3.45 3.23; H15 -3.80 -3.06 4.07; H16 -3.89 -3.54 2.36; H17 -2.87 -4.46 3.50; N18 -3.60 0.68 2.18; C19 -4.23 1.87 2.81; H20 -4.49 2.51 1.94; C21 -3.28 2.75 3.63; H22 -3.01 2.32 4.61; H23 -2.36 2.93 3.06; H24 -3.76 3.72 3.81; C25 -5.59 1.58 3.46; H26 -6.21 0.99 2.77; H27 -5.52 1.03 4.41; H28 -6.11 2.53 3.66; Cu(s) 0.18 -1.46 -0.05; Cu(s) -1.13 0.84 -0.07; Cu(s) 1.43 0.79 0.03; Cu(s) -2.41 -1.44 0.20; Cu(s) -3.68 0.77 0.18"}}, "notes": ["Whatever has over nine atoms other than H is in a wider cell than the rest. Each energy is taken against its own cell's clean slab."], "doubts": ["Some of these results are doubtful; see the notes after them."], "notes_on_the_results": {"doubts": ["On a rigid slab the saddle has no imaginary mode, so its lowest one is left out of the rates."]}, "run_times": ["a search for a fragment's poses with the learned potential PET-MAD (128 atoms): 1,191 s on 16 vCPUs (Intel Xeon).", "a search for a step's saddles with the learned potential PET-MAD (128 atoms): 2,414 s on 16 vCPUs (AMD EPYC).", "rev-vdW-DF2 search for a saddle and its ends in our DFT code, with the learned potential PET-MAD choosing the steps, 2 runs (128 atoms): 609 to 1,069 s each on 16 vCPUs (AMD EPYC).", "rev-vdW-DF2 relaxation of a slab in our DFT code (100 atoms): 52 s on 16 vCPUs (AMD EPYC).", "rev-vdW-DF2 single point on a slab in our DFT code, with a search for lower electronic states, 3 runs (100 to 128 atoms): 39 to 1,116 s each on 16 vCPUs (AMD EPYC, Intel Xeon).", "r²SCAN+rVV10 single point on a slab in our DFT code, with a search for lower electronic states, 2 runs (100 to 128 atoms): 264 to 400 s each on 16 vCPUs (AMD EPYC, Intel Xeon).", "optB88-vdW single point on a slab in our DFT code, with a search for lower electronic states, 2 runs (100 to 128 atoms): 194 to 314 s each on 16 vCPUs (Intel Xeon).", "RPBE single point on a slab in our DFT code, with a search for lower electronic states, 2 runs (100 to 128 atoms): 118 to 295 s each on 16 vCPUs (Intel Xeon).", "searches for saddles and their ends with a learned potential, and not DFT (128 atoms): 20 s on one shared H100.", "rev-vdW-DF2 force constants of an adsorbate by finite differences in our DFT code, 5 runs (128 atoms): 1,353 to 3,249 s each on 16 vCPUs (AMD EPYC, Intel Xeon)."]}